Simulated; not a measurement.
{"formula": "Na3Li3HgCl8", "space_group": "R-3m", "property": "relaxed structure and formation energy", "method": {"name": "r²SCAN", "program": "dft", "known_error": "On oxides and halides in our tests, it missed measured formation enthalpies by 0.07 eV per atom and volumes by 1% on average. Its competing phases and elements may have used any of our builds. Put on one zero, their energies agreed within 0.13 meV per atom in nine of ten, but about one magnetic run in fifty ended in another state."}, "notes": ["A learned potential took the relaxation's first steps, and DFT finished it. No distortion of lower symmetry was looked for, except any that an order of spins or orbitals brings, so the crystal may be unstable against one.", "The values with spin–orbit coupling rest on a further run, with no atom moved. All the others leave it out.", "The hull is built from a list of measured and predicted phases of these elements, in the same method. Most of those were relaxed by a learned potential and then loosely by DFT, which in a few left the potential's cell as it was.", "A label such as Cl1 counts that element's sites, in the structure's order.", "The formation energy is relative to bcc Na, bcc Li, solid Hg and Cl₂ molecules.", "Our list of phases has no other structure of this formula, so none was compared.", "The gap of a halide in r²SCAN is typically 25 to 35% too narrow, by our tests."], "values": {"formation_energy_eV_per_atom": -1.807, "energy_above_hull_meV_per_atom": 19, "cohesive_energy_eV_per_atom": 3.06, "band_gap_eV": 3.06, "gap_is_direct": true, "least_direct_gap_eV": 3.06, "density_g_per_cm3": 3.02, "volume_Å3_per_atom": 21.04, "magnetic_order": "none", "formation_energy_with_spin_orbit_eV_per_atom": -1.805, "band_gap_with_spin_orbit_eV": 3.02, "least_direct_gap_with_spin_orbit_eV": 3.02, "dimensions_of_bonding": 3, "is_polar": false, "nearest_neighbours_Å": {"Li–Cl": 2.62, "Hg–Cl": 2.68, "Na–Cl": 2.78}, "neighbours": {"Na": "6 Cl (2 at 2.78 and 4 at 2.79 Å) [NaCl₆ octahedron, angles 86 to 94°]", "Li": "6 Cl (4 at 2.62 and 2 at 2.63 Å) [LiCl₆ octahedron]", "Hg": "6 Cl at 2.68 Å [HgCl₆ octahedron]", "Cl1": "3 Li at 2.63 Å and 3 Na at 2.78 Å", "Cl2": "2 Li at 2.62 Å, 1 Hg at 2.68 Å and 2 Na at 2.79 Å"}, "shortest_distances_of_other_pairs_Å": {"Na–Na": 3.79, "Li–Li": 3.79, "Li–Hg": 3.79, "Na–Li": 3.86, "Na–Hg": 3.86}, "lowest_mixture_of_other_formulas": [{"formula": "LiCl", "space_group": "Fm-3m", "share_of_atoms": 0.4, "formation_energy_eV_per_atom": -2.071, "structure_is_from": "the Materials Project"}, {"formula": "NaCl", "space_group": "Fm-3m", "share_of_atoms": 0.4, "formation_energy_eV_per_atom": -2.098, "structure_is_from": "the Materials Project"}, {"formula": "HgCl2", "space_group": "Pnma", "share_of_atoms": 0.2, "formation_energy_eV_per_atom": -0.796, "structure_is_from": "the Materials Project"}], "energy_above_that_mixture_meV_per_atom": 19}, "structure": {"cell": {"a": 7.577, "c": 19.049}, "sites": [["Na", "9d", 0.5, 0, 0.5], ["Li", "9e", 0.5, 0, 0], ["Hg", "3a", 0, 0, 0], ["Cl", "6c", 0, 0, 0.2564], ["Cl", "18h", 0.1631, 0.8369, 0.5892]], "relaxed_in": "r²SCAN", "before_relaxation": {"source": "a calculated one from the Alexandria database", "space_group": "R-3m", "cell": {"a": 7.665, "c": 19.314}, "sites": [["Na", "9d", 0.5, 0, 0.5], ["Li", "9e", 0.5, 0, 0], ["Hg", "3a", 0, 0, 0], ["Cl", "6c", 0, 0, 0.2567], ["Cl", "18h", 0.163, 0.837, 0.5898]]}}, "notes_on_the_results": {"notes": ["Through its 6 Cl, Na shares edges with 4 Na, 4 Li and 2 Hg, and corners with 6 Li. Through its 6 Cl, Li shares edges with 4 Na, 4 Li and 2 Hg, and corners with 6 Na. Through its 6 Cl, Hg shares edges with 6 Na and 6 Li.", "No moments survive from a start with parallel spins.", "The band gap is direct, at Γ."]}, "run_times": {"relaxation_and_ground_state": ["The learned potential PET-MAD, first guess at the structure, which DFT may not use (15 atoms): 16 s on 4 vCPUs (Intel Xeon).", "r²SCAN single point, 3 runs (15 atoms): from 5 s (25 k-points) to 13 s (5×5×5 k-mesh) on 4 vCPUs (Intel Xeon), summing to 29 s.", "r²SCAN relaxation (15 atoms, 3×3×3 k-mesh, 4 steps): 12 s on 4 vCPUs (Intel Xeon).", "r²SCAN single point with band energies, 2 runs (15 atoms, 3×3×3 k-mesh): 8 s (bands at 8 k-points) and 13 s (bands at 32 k-points) on 4 vCPUs (Intel Xeon).", "r²SCAN+SOC single point with band energies (15 atoms, 25 k-points, bands at 8 k-points): 11 s on 16 vCPUs (Intel Xeon).", "Together these used 8.1 vCPU-minutes."]}}